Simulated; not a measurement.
{"formula": "NaCo2Mo2O10H3", "space_group": "C2/m", "property": "lattice thermal conductivity", "of": {"temperature_K": 300}, "method": {"name": "harmonic phonons by finite displacements in r²SCAN+U", "program": "Our DFT code for the forces and phonopy 4.13 for the interpolation, with our own scripts for the force constants and sums", "known_error": "In our tests of r²SCAN, 11 of 136 crystals with a measured structure had an imaginary mode, and in 7 crystals whose lowest mode was at 20i to 73i cm⁻¹, VASP's lay within 9 cm⁻¹ of it."}, "notes": ["The remaining notes are on the crystal's structure and ground state.", "In our tests on oxides, the gap in r²SCAN with a U missed measured ones by 0.5 eV on average, and was about as often too wide as too narrow.", "r²SCAN+U can choose the wrong magnetic order, or give one to a crystal that really has none."], "caution": "Some of these results are doubtful; see the notes after them.", "values": {"conductivity_W_per_m_K": null}, "structure": {"cell": {"a": 9.272, "b": 6.355, "c": 7.626, "beta": 115.71}, "sites": [["Na", "2a", 0, 0, 0], ["Co", "4f", 0.25, 0.25, 0.5], ["Mo", "4i", 0.4192, 0, 0.212], ["O", "4i", 0.1453, 0, 0.5812], ["O", "4i", 0.2617, 0, 0.9812], ["O", "4i", 0.3307, 0, 0.3832], ["O", "8j", 0.0398, 0.2742, 0.2409], ["H", "2c", 0, 0, 0.5], ["H", "4i", 0.178, 0, 0.7217]], "relaxed_in": "r²SCAN+U (U = 2.3 eV on Co and 2.7 eV on Mo)", "starting_structure": "a calculated one from the Open Quantum Materials Database"}, "ground_state": {"method": "r²SCAN+U", "program": "our DFT code", "energy_above_hull_meV_per_atom": 0, "magnetic_order": "antiferromagnetic"}, "notes_on_the_results": {"notes": ["No conductivity was calculated, since the Boltzmann equation needs every phonon to be real.", "There are imaginary modes at 6 of the 6 wavevectors that were calculated. The lowest calculated mode is 591i cm⁻¹ at Γ. It has 71% of its kinetic energy on H, 15% on O and 13% on Co. H moves furthest. So the crystal would distort at 0 K, unless zero-point motion prevents it. Heat can make such a structure stable, which harmonic phonons can't show."]}, "run_times": {"this_property": ["Our DFT code, r²SCAN+U single point, 152 runs (spin-polarised): from 23 s (36 atoms, 48 k-points) to 1.9 min (72 atoms, 24 k-points) on 16 vCPUs, summing to 2.4 h.", "Our DFT code, PBEsol+U single point, 2 runs (36 atoms, 24 k-points, spin-polarised): 23 to 24 s each on 4 vCPUs (AMD EPYC).", "Our DFT code, PBEsol+U single point (36 atoms, 100 k-points, spin-polarised): 25 s on 16 vCPUs (AMD EPYC).", "Our DFT code, PBEsol+U search for the lowest filling of the orbitals (36 atoms, 8 k-points, spin-polarised, light settings): 1.9 min on 4 vCPUs (AMD EPYC).", "Our DFT code, PBEsol+U relaxation (36 atoms, 24 k-points, spin-polarised, 7 steps): 27 s on 16 vCPUs (AMD EPYC).", "Our DFT code, PBEsol+U single point with band energies, 4 runs (36 atoms, 100 k-points, spin-polarised): from 20 s (bands at 10 k-points) to 38 s (bands at 71 k-points) on 16 vCPUs (AMD EPYC), summing to 1.8 min.", "Our DFT code, PBEsol+U DFPT permittivity and Born charges with their ground state (36 atoms, 36 k-points, further k-points of its own for the field's response, spin-polarised): 2.7 min on 16 vCPUs (AMD EPYC).", "phonopy, phonon spectrum and thermal properties from given force constants (18 atoms): 5 s on 4 vCPUs (AMD EPYC).", "phonopy, phonon density of states from given force constants (18 atoms): 3 s on 4 vCPUs (AMD EPYC).", "Together these used 39 vCPU-hours."]}}